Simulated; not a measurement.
{"film": "amorphous LaAlO₃", "guest": "Co", "charge": "+2", "method": "Plane-wave PAW DFT in our DFT code, at Γ, in fixed periodic cells with one added atom of the guest. Many starts were proposed by a learned potential, and r²SCAN found every structure here, with a cutoff of 330 eV, coarse grids and a held total spin. Energies are single points at those structures, with a free spin and the program's search for lower electronic states, in r²SCAN, r²SCAN+rVV10 and PBEsol at 570 eV, and in HSE06 and DD-PBE0 at 510 eV. (The cutoffs are smooth, and the program's warnings quote their upper ends, 10% higher.) Another method may prefer another site, spin or path than r²SCAN's. DD-PBE0 is PBE0 with 1/ε∞ of exact exchange, here 0.29. A full shell with a wide gap was tested for a magnetic state only in r²SCAN. There is no spin–orbit coupling, and no thermal or zero-point term. A cell's highest filled and lowest empty Kohn–Sham levels are given where they lie at the guest, shifted for its images, which can put them outside the gap.", "cells": "The film is modelled by 6 periodic cells, with no surface, which were chosen from 8 for a low energy and a wide gap. First the learned potential PET-MAD-S 1.6 quenched them from the melt at a median rate of about 60 K/ps, with springs to keep hot anions from pairing. r²SCAN, in an earlier build of our DFT code, then aged each by keeping whichever of over 100 local disturbances lowered it, and r²SCAN+rVV10 relaxed it to zero stress. This record uses 2 of them.", "check_against_measurements": "This film and charge haven't been checked. In the method's main check, which it missed, singly charged ions' barriers in SiO₂ and As₂Se₃ were about a quarter too low. Six looser comparisons were from 56% too low to 31% too high, and four disputed or doubtful measurements were missed by factors of 2 to 9.", "known_errors": "Cells' barriers scatter by a median 21% of their mean. A missed chain leaves a barrier too high, and a missed site too low. Searched twice as hard from another seed, 11 barriers under 2.8 eV moved by a mean of 7% (37% at worst). Higher ones are usually too high: 11 moved by a mean of 12% (39% at worst), mostly downwards. The RPA, at r²SCAN's structures, differed from 113 full shells' barriers by a mean of 4%, and VASP's r²SCAN from 14 barriers by 1%. In cells four times as large, 9 barriers at charge +1 moved by a mean of 1.4%, and 3 other saddles weren't found again. Real films have rarer and deeper traps, and other defects, than a few small cells do.", "film_alone": {"atoms_in_a_cell": {"Al": 21, "La": 21, "O": 63}, "density_g_per_cm3": 4.99, "r²SCAN_permittivity_at_Γ_as_a_median_of_three_cells": {"static": 16.14, "optical": 3.48}, "gap_at_Γ_eV": {"r²SCAN": 4.15, "r²SCAN+rVV10": 4.06, "PBEsol": 3.61, "HSE06": 5.2, "DD-PBE0": 6.3}}, "definitions": "A cell's barrier is the highest top on the lowest chain of hops found that takes the guest from its lowest site to a site at least 10 Å away, and counts from the lowest site. The search, in r²SCAN, pulled the guest from the low sites in many directions, ran elastic bands between some of them, converged the saddles that mattered, and relaxed to both sides of each. The other methods were run only at the first site and r²SCAN's one or two highest tops, so they can miss their own highest. It's that atom's own barrier, with no field and no other defect. The charge is the whole cell's, and the barrier has no correction for its images. The film's strain energy is that of its atoms as they stand, with the guest taken away, over the untouched film. Its lasting change compares the last site with the first, each emptied and relaxed. Two of the film's atoms count as bonded up to 0.33 Å over their covalent radii's sum, unless both are Si, Ge, B or P and they share two or more N, O or C neighbours. A bond is listed as broken or made only if their distance also changes by over 0.5 Å, and a metal's contacts with metals, Si or Ge aren't listed.", "this_charge's_mean_energy_over_the_stablest_at_mid-gap_eV": {"r²SCAN": 0.0, "HSE06": 0.0}, "methods_spread_percent_of_r²SCAN's": 18, "methods_agree_on_the_cells'_order": true, "by_cell": {"cell 1": {"search": "9 paths that a learned potential proposed, 316 pulls and 21 bands met 168 sites and 40 converged saddles, in 15,606 force calls, of which the last 3,816 gained little or nothing. It had gone on from a lower site that was found after it first ended.", "r²SCAN": {"lowest_site": {"film's_bonds_changed": {"broken": {"Al–O": 1, "La–O": 7}, "made": {"La–O": 11}}, "neighbours_Å": "O 1.94, O 1.99, O 2.02, O 2.02", "guest's_Bader_charge_e": 1.29, "cell's_moment_μB": 3.0, "guest's_Hirshfeld_moment_μB": 2.61, "highest_filled_level": {"over_the_film's_valence_edge_eV": 0.95, "share_on_the_guest": 0.78}, "lowest_empty_level": {"over_the_film's_valence_edge_eV": 2.78, "share_on_the_guest": 0.84}, "film's_strain_energy_eV": 3.54, "atoms_within_3.6_Å_of_the_guest_xyz": "O 0.79 -0.72 1.62; O 0.28 -1.39 -1.39; O -1.96 0.21 -0.44; O 0.04 1.89 0.72; O -0.14 1.37 -2.58; Al -0.55 -2.93 -1.10; La -1.21 -1.69 2.46; La -1.29 2.81 -0.94; Al 2.46 -1.21 1.76; La -1.67 -0.40 -2.85; O -1.47 -3.03 0.43; Al -3.37 0.35 0.59"}, "highest_top": {"distance_from_the_lowest_site_Å": 6.8, "film's_bonds_changed_since_then": {"broken": {"Al–O": 1, "La–O": 11}, "made": {"Al–O": 2, "La–O": 7}}, "neighbours_Å": "O 1.78, O 1.94, O 2.28, O 2.29, O 2.35", "guest's_Bader_charge_e": 1.21, "cell's_moment_μB": 3.0, "guest's_Hirshfeld_moment_μB": 2.54, "highest_filled_level": {"over_the_film's_valence_edge_eV": 0.07, "share_on_the_guest": 0.74}, "lowest_empty_level": {"over_the_film's_valence_edge_eV": 1.98, "share_on_the_guest": 0.8}, "film's_strain_energy_eV": 3.93, "atoms_within_3.6_Å_of_the_guest_xyz": "O 0.40 1.73 0.10; O -0.99 -1.66 -0.10; O -1.02 0.14 -2.04; O 0.09 0.21 2.28; O 1.97 -1.27 0.15; Al 0.63 -2.43 -0.10; Al -2.21 -0.68 -1.04; Al 1.26 1.63 1.70; O 2.37 0.45 -1.84; O -3.05 0.23 0.12; Al 3.09 0.05 -0.32; La 0.94 2.20 -2.21; O 2.93 1.39 0.86; La -1.46 -1.86 2.45; O 0.78 -3.19 1.45"}, "hops": [{"top_eV": 1.8, "neighbours_at_the_top_Å": "O 1.87, O 1.92, O 2.00, O 2.06", "next_site_eV": 0.87, "neighbours_there_Å": "O 1.90, O 1.94, O 2.05, O 2.17", "guest_moves_Å": 2.8, "film's_largest_move_Å": 2.8, "lesser_sites_passed": 2}, {"top_eV": 1.55, "neighbours_at_the_top_Å": "O 1.96, O 2.02, O 2.10, O 2.12, O 2.42", "next_site_eV": 0.87, "neighbours_there_Å": "O 1.92, O 1.92, O 1.95, O 2.23, O 2.31", "guest_moves_Å": 2.9, "film's_largest_move_Å": 1.1, "lesser_sites_passed": 4}, {"top_eV": 1.21, "neighbours_at_the_top_Å": "O 1.94, O 1.95, O 1.95, O 2.08, O 2.38, La 2.90", "next_site_eV": 0.82, "neighbours_there_Å": "O 1.94, O 1.95, O 2.00, O 2.01, La 2.90", "guest_moves_Å": 0.4, "film's_largest_move_Å": 1.0}, {"top_eV": 2.73, "neighbours_at_the_top_Å": "O 1.78, O 1.94, O 2.28, O 2.29, O 2.35", "next_site_eV": 1.85, "neighbours_there_Å": "O 1.87, O 1.95, O 2.01, O 2.10, O 2.26, Al 2.40", "guest_moves_Å": 3.5, "film's_largest_move_Å": 0.9, "lesser_sites_passed": 1}, {"top_eV": 2.19, "neighbours_at_the_top_Å": "O 1.90, O 1.97, O 1.99, O 2.25, Al 2.36, O 2.47", "next_site_eV": 0.41, "neighbours_there_Å": "O 2.00, O 2.07, O 2.09, O 2.10, O 2.21", "guest_moves_Å": 2.1, "film's_largest_move_Å": 1.0, "lesser_sites_passed": 1}, {"top_eV": 1.54, "top_is": "a site with next to no barrier beside it", "neighbours_at_the_top_Å": "O 1.81, O 1.87, O 1.89", "next_site_eV": 1.54, "neighbours_there_Å": "O 1.81, O 1.87, O 1.89", "guest_moves_Å": 1.1, "film's_largest_move_Å": 1.4}], "film's_bonds_changed_at_the_end": {"broken": {"Al–O": 1, "La–O": 14}, "made": {"Al–O": 2, "La–O": 12}}, "lasting_change_in_the_film_eV": -0.44}}, "cell 2": {"search": "15 paths that a learned potential proposed, 479 pulls and 22 bands met 257 sites and 65 converged saddles, in 22,506 force calls, of which the last 3,926 gained little or nothing. It had gone on from a lower site that was found after it first ended.", "r²SCAN": {"lowest_site": {"film's_bonds_changed": {"broken": {"Al–O": 3, "La–O": 9}, "made": {"Al–O": 4, "La–O": 11}}, "neighbours_Å": "O 1.94, O 1.95, O 1.96, O 1.98", "guest's_Bader_charge_e": 1.25, "cell's_moment_μB": 3.0, "guest's_Hirshfeld_moment_μB": 2.54, "highest_filled_level": {"over_the_film's_valence_edge_eV": 0.89, "share_on_the_guest": 0.81}, "lowest_empty_level": {"over_the_film's_valence_edge_eV": 2.8, "share_on_the_guest": 0.7}, "film's_strain_energy_eV": 2.8, "atoms_within_3.6_Å_of_the_guest_xyz": "O -0.46 -1.48 1.15; O -1.54 0.80 -0.88; O 1.79 0.55 0.58; O 0.73 -1.24 -1.36; Al -2.60 1.33 0.41; O -2.18 0.64 1.95; Al -1.64 -0.99 2.37; La 1.72 -2.30 1.05; La -0.85 -0.25 -2.95; La 2.55 1.67 -1.51; O 0.91 3.32 -0.40; Al 0.43 -2.87 -1.93; Al 2.78 0.79 2.01; O 0.57 1.67 -3.07; O -1.86 2.96 0.53"}, "highest_top": {"distance_from_the_lowest_site_Å": 6.8, "film's_bonds_changed_since_then": {"broken": {"Al–O": 4, "La–O": 9}, "made": {"Al–O": 2, "La–O": 8}}, "neighbours_Å": "O 1.80, O 1.83, O 1.89", "guest's_Bader_charge_e": 1.17, "cell's_moment_μB": 3.0, "guest's_Hirshfeld_moment_μB": 2.5, "highest_filled_level": {"over_the_film's_valence_edge_eV": -0.12, "share_on_the_guest": 0.75}, "lowest_empty_level": {"over_the_film's_valence_edge_eV": 1.73, "share_on_the_guest": 0.74}, "film's_strain_energy_eV": 3.77, "atoms_within_3.6_Å_of_the_guest_xyz": "O -1.23 0.58 -1.19; O 1.27 -1.10 0.73; O 0.02 1.42 1.24; Al 0.60 -2.63 0.17; O 0.11 -2.49 -1.51; La 2.91 0.73 0.29; Al -2.77 -0.24 -1.34; O -0.84 -2.74 1.16; La -0.49 -0.61 3.09; Al 0.56 -1.56 -2.91; La -2.24 2.47 0.56; O 0.76 0.08 -3.30; O 3.07 -1.01 -1.37; O 2.07 2.63 -1.24; Al 0.43 2.86 2.11; La -0.28 2.15 -2.87"}, "hops": [{"top_eV": 1.95, "neighbours_at_the_top_Å": "O 1.85, O 1.95, O 1.96, O 2.35", "next_site_eV": 0.09, "neighbours_there_Å": "O 1.91, O 1.97, O 1.99, O 2.00", "guest_moves_Å": 3.0, "film's_largest_move_Å": 3.1, "lesser_sites_passed": 9}, {"top_eV": 2.44, "neighbours_at_the_top_Å": "O 1.85, O 1.92, O 2.19, O 2.41", "next_site_eV": 2.13, "neighbours_there_Å": "O 1.81, O 1.82, O 1.89", "guest_moves_Å": 4.2, "film's_largest_move_Å": 2.1, "lesser_sites_passed": 4}, {"top_eV": 2.7, "neighbours_at_the_top_Å": "O 1.80, O 1.83, O 1.89", "next_site_eV": 1.53, "neighbours_there_Å": "O 1.84, O 1.93, O 1.94, O 2.30", "guest_moves_Å": 0.3, "film's_largest_move_Å": 1.5, "lesser_sites_passed": 1}, {"top_eV": 2.11, "neighbours_at_the_top_Å": "O 1.82, O 1.94, O 1.95", "next_site_eV": 0.64, "neighbours_there_Å": "O 1.84, O 1.97, O 2.02, O 2.11", "guest_moves_Å": 3.4, "film's_largest_move_Å": 1.2, "lesser_sites_passed": 2}, {"top_eV": 0.98, "neighbours_at_the_top_Å": "O 1.90, O 2.05, O 2.10, O 2.15, O 2.43", "next_site_eV": 0.48, "neighbours_there_Å": "O 1.92, O 1.93, O 2.07, O 2.07", "guest_moves_Å": 0.4, "film's_largest_move_Å": 1.8}, {"top_eV": 2.22, "neighbours_at_the_top_Å": "O 1.83, O 1.90, O 1.97, O 2.12", "next_site_eV": 1.41, "neighbours_there_Å": "O 1.90, O 1.91, O 1.92, O 2.00, La 2.89", "guest_moves_Å": 4.3, "film's_largest_move_Å": 1.6, "lesser_sites_passed": 5}], "film's_bonds_changed_at_the_end": {"broken": {"Al–O": 4, "La–O": 10}, "made": {"Al–O": 3, "La–O": 10}}, "lasting_change_in_the_film_eV": 0.21}}}, "doubts": ["Some of these results are doubtful; see the notes after them."], "notes_on_the_results": {"doubts": ["In cell 2 the guest leaves the film damaged, so a lower way probably exists, which may be a collective one.", "In the single step over the highest top in cell 2, one of the film's atoms moves 1.5 Å, and the guest only 0.1 Å. That may be what frees the guest, or a lower chain may avoid it."]}, "run_times": ["further relaxations at one charge, in r²SCAN at the searches' cutoff, in our DFT code, 2 runs (106 atoms): 218 to 227 s each on one H100.", "a stretch of the search for hops, in r²SCAN at the searches' cutoff, in our DFT code, 8 runs (106 atoms): 1,312 to 3,009 s each on one H100.", "searches for saddles and their ends with a learned potential, and not DFT, 8 runs (106 atoms): 178 to 517 s each on one shared H100.", "saddles from proposed paths, in r²SCAN at the searches' cutoff, in our DFT code, 4 runs (106 atoms): 260 to 687 s each on one H100.", "bands that could complete a lower chain, in r²SCAN at the searches' cutoff, in our DFT code, 4 runs (106 atoms): 63 to 121 s each on one H100.", "relaxations of the film with the guest taken out, in r²SCAN at the searches' cutoff, in our DFT code, 4 runs (105 atoms): 252 to 367 s each on 4 vCPUs (AMD EPYC, AMD EPYC 9755).", "single points in r²SCAN, with the search for lower states, in our DFT code, 10 runs (105 to 106 atoms): 70 to 1,977 s each on 8 vCPUs (AMD EPYC, AMD EPYC 9755).", "single points in r²SCAN, then r²SCAN+rVV10, then PBEsol, with the search for lower states, in our DFT code, 4 runs (106 atoms): 455 to 711 s each on 8 vCPUs (AMD EPYC 9755).", "single points in HSE06, then DD-PBE0, with the search for lower states, in our DFT code, 4 runs (106 atoms): 44 to 62 s each on one H100."]}